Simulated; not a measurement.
{"formula": "La2ScMg", "space_group": "P4mm", "property": "orbital make-up of the electronic states", "method": {"name": "r²SCAN, with Löwdin's projections of the states", "program": "our DFT code", "known_error": "In our tests on 61 crystals, our DFT code and VASP agreed within 0.05 eV on a centre and 1 point on a share nine times in ten, but another choice of orbitals often changes a share by 10 to 60% of itself, and typically moves a centre by 0.1 eV, or by 0.3 for an early metal's d and 0.7 for a metal's p."}, "notes": ["Our DFT code projects the states on free atoms' orbitals, made orthogonal by Löwdin's method, and our own script averages over energy, so counts and shares are approximate.", "A shell's centre is the mean energy of the middle 80% of its filled states, over all its element's atoms, and its marks are the means around their 10% and 90% points. Its count includes its share of the bonds, so a formally empty shell has one too.", "Energies are from the Fermi level, and states are counted down to −12 eV, or −17 for La 5d and Sc 3d. A shell may have gaps between its marks, so its centre is a mean and needn't be a level. Weight in a distant band can pull a mark far out, and the centre too.", "Densities of states are of both spins, and are converged to about 5%, except beside narrow peaks and in dips. Those at the Fermi level are averaged over about 0.1 eV, so beside a steep edge they take in its tail.", "The rest of the states lies in shells that aren't named, such as most elements' outer s, or in no orbital, as between the atoms. Most metals' empty p shells aren't projected on, so their neighbours' counts and shares take in part of that weight.", "The d shells of La and Sc are wide enough to take in part of the neighbours' states, so their weight in the filled states and at the Fermi level can be too high.", "The f shell of La is empty in the free atom, so its count is mixed in from other states, and its weight in the filled states and at the Fermi level depends much on the projection.", "The remaining notes are on the crystal's structure and ground state.", "r²SCAN can give a metal moments that are too large, or that the real one lacks, and can choose the wrong order."], "values": {"filled_shells": {"La 5d": {"electrons_per_atom": 2.5, "centre_eV": -0.97, "lower_mark_eV": -2.2, "upper_mark_eV": -0.2}, "La 4f": {"electrons_per_atom": 0.1, "centre_eV": -0.59, "lower_mark_eV": -1.4, "upper_mark_eV": -0.1}, "Sc 3d": {"electrons_per_atom": 1.8, "centre_eV": -0.81, "lower_mark_eV": -2.1, "upper_mark_eV": -0.2}}, "states_at_the_fermi_level_per_eV_per_atom": 0.97, "mean_states_per_eV_per_atom_in_ranges_from_the_fermi_level": {"−1.5 to 0 eV": 1.19, "−0.3 to 0 eV": 1.13, "0 to 0.3 eV": 1.0, "0 to 1.5 eV": 1.45}, "shares_at_the_fermi_level_percent": {"La 5d": 50, "Sc 3d": 27, "La 4f": 6, "the rest": 17}, "states_at_the_fermi_level_per_eV_per_atom_of_its_element": {"La 5d": 0.97, "La 4f": 0.11, "Sc 3d": 1.07}}, "structure": {"cell": {"a": 3.704, "c": 9.029}, "sites": [["La", "1a", 0, 0, 0], ["La", "1b", 0.5, 0.5, 0.295], ["Sc", "1a", 0, 0, 0.5532], ["Mg", "1b", 0.5, 0.5, 0.7439]], "relaxed_in": "r²SCAN", "starting_structure": "a calculated one from the Alexandria database"}, "ground_state": {"method": "r²SCAN", "program": "our DFT code", "energy_above_hull_meV_per_atom": 63, "magnetic_order": "antiferromagnetic"}, "notes_on_the_results": {"notes": ["Within 1.5 eV of the Fermi level the density of states, per eV and atom and averaged over about 0.1 eV, is highest (2.61) at the upper end of that range. Within 1.5 eV of the Fermi level it is lowest (0.78) at the lower end of that range."]}, "run_times": {"this_property": ["Our DFT code, r²SCAN single point with density of states, 2 runs (8 atoms, 300 k-points, 1,296-point k-mesh for the density of states, spin-polarised): 2.5 to 4.1 min each on 16 vCPUs (Intel Xeon)."]}}